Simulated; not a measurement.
{"formula": "BaSrMgAs2", "space_group": "Cmc2_1", "property": "spontaneous polarisation and its reversal", "method": {"name": "r²SCAN+rVV10, by the Berry phase along a path from a relaxed non-polar structure, at 0 K", "program": "The DFT code, with our own scripts for that structure, the path, the branch and the barrier", "known_error": "In our tests on 22 ferroelectric phases, the polarisation at 0 K was typically 28% from the one measured at finite temperature and usually too high, by half or more in all five with barriers under 5 meV per atom. At worst it was 6.6 times the measured one in SrBi₂Ta₂O₉ and 3.5 times in Sn₂P₂S₆, or 1.9 and 2.3 times other published values, which we took up only after seeing those misses. No measurement tests the barrier or the field."}, "notes": ["The polarisation is the change from the reference, a non-polar structure halfway to the reversed crystal, on the one branch that the Berry phase follows over 6 points of a path from there to the crystal, which are interpolated and not relaxed. It is the charge that this route carries, and one that moves other atoms, or turns whole molecules, can give another size or the opposite sign.", "The reference was relaxed with its symmetry held, and is given with its own axes, origin and order of sites.", "The shifts of the crystal's sites run from the reference to the crystal, and are measured from the mean of the As atoms.", "The reference is the top of the path. Another route could be easier.", "The ideal field comes from the path's steepest slope of the energy against the polarisation, with the whole crystal turning over at once. Real crystals switch at far lower fields, by moving the walls between domains, if they don't break down first.", "The search went on to far references, which take a large shear, or a shift of over 1.2 Å for some atom or 0.56 Å as a root mean square.", "References were sought only in the crystal's primitive cell. An antipolar order that needs a larger cell wasn't tried, and could lie far lower, even below the crystal.", "The remaining notes are on the crystal's structure and ground state.", "The gap in r²SCAN+rVV10 is typically 20 to 30% too narrow, by our tests."], "structure": {"cell": {"a": 4.53, "b": 17.522, "c": 7.593}, "sites": [["Ba", "4a", 0, 0.2026, 0], ["Sr", "4a", 0, 0.0322, 0.3169], ["Mg", "4a", 0, 0.4079, 0.1643], ["As", "4a", 0, 0.1644, 0.5801], ["As", "4a", 0, 0.4435, 0.522]], "relaxed_in": "r²SCAN+rVV10", "starting_structure": "a calculated one, made by putting other elements into a structure from the Materials Project or the Crystallography Open Database and relaxing it with the learned potential PET-OMat"}, "values": {"spontaneous_polarisation_μC_per_cm2": 12.1, "switching_barrier_upper_bound_meV_per_atom": 68.3, "polar_well_depth_upper_bound_meV_per_atom": 68.3, "ideal_switching_field_upper_bound_MV_per_cm": 52.0, "its_components_along_the_axes_μC_per_cm2": {"c": 12.1}, "quanta_between_branches_μC_per_cm2": {"c": 40.4}, "shifts_along_the_polarisation_Å": {"Ba": -0.39, "Sr": 0.12, "Mg": 0.86, "As1": 0.22, "As2": -0.22}, "reference_band_gap_eV": 0.35, "reference_energy_above_the_crystal_meV_per_atom": 68.3, "reference_structure": {"space_group": "Cmcm", "cell": {"a": 4.633, "b": 17.665, "c": 7.324}, "sites": [["Ba", "4c", 0, 0.1968, 0.25], ["Sr", "4a", 0, 0, 0], ["Mg", "4c", 0, 0.4048, 0.25], ["As", "4c", 0, 0.5586, 0.25], ["As", "4c", 0, 0.8371, 0.25]]}}, "ground_state": {"method": "r²SCAN+rVV10", "program": "dft", "energy_above_hull_meV_per_atom": 0, "magnetic_order": "none"}, "notes_on_the_results": {"notes": ["The path has a gap at every point that was calculated.", "A far one, in space group C2/c, lies 494 meV per atom above the crystal. It gives no polarisation, since it has no gap, or one under 0.15 eV, in r²SCAN+rVV10 (whose gaps are usually too narrow)."]}, "run_times": {"this_property": ["r²SCAN+rVV10 relaxation (10 atoms, 36 k-points, 6 steps): 29 s on 4 vCPUs (AMD EPYC).", "r²SCAN+rVV10 relaxation, 7 runs (10 atoms): from 11 s (60 k-points, 3 steps) to 59 s (270 k-points, 6 steps) on 16 vCPUs, summing to 3.1 min.", "r²SCAN+rVV10 single point (10 atoms, 160 k-points): 12 s on 4 vCPUs (AMD EPYC).", "r²SCAN+rVV10 single point with band energies (10 atoms, 120 k-points, bands at 102 k-points): 18 s on 16 vCPUs (Intel Xeon).", "r²SCAN+rVV10 single point with band energies (10 atoms, 120 k-points, bands at 17 k-points): 10 s on 4 vCPUs (AMD EPYC).", "r²SCAN+rVV10 single point with Berry-phase polarisation, 6 runs (10 atoms, 196 k-points): 23 to 61 s each on 4 vCPUs (AMD EPYC), summing to 3.5 min.", "The learned potential PET-OMat, screening of polarisation-switching paths (10 atoms, 2 paths): 13 s on 4 vCPUs (AMD EPYC).", "Together these used 73 vCPU-minutes."]}}